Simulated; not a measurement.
{"material": "amorphous Al₅₀Si₅₀ oxide", "family": "silicate glasses and oxynitrides", "design": {"base": "Al", "second": "Si", "second_percent": 50, "third": null, "third_percent": 0, "fourth": null, "fourth_percent": 0, "nitrogen": 0}, "nominal_atomic_percent": {"Al": 18.18, "O": 63.64, "Si": 18.18}, "method": "One cell of this glass, which learned potentials quenched from the melt and DFT then relaxed. One cell's values scatter about the glass's. Springs kept the hot anions from pairing. So fast a quench leaves more disorder than a real glass has, and the composition may really crystallise or unmix. VASP then calculated the cells in r²SCAN+rVV10 at one k-point, without spin. A cell counts as relaxed if no force is over 0.15 eV/Å. A learned potential proposes how the ions follow a strain or a field, and directions in which it slides are pinned. That can leave one cell's modulus a fifth too high. The moduli are Voigt's averages, an upper bound. Neighbours are counted within 1.32 times the cation's usual distance to its three nearest anions, and their means are over the cations. The mean bond length averages each kind of bond's median. The formation energy is from the elements' crystals and molecules, whose runs had their own cutoff and k-meshes, with no correction. The electrons' responses are plain r²SCAN's. The spectrum is of independent electrons on a finer mesh, with the empty bands raised by HSE06's shift. Tauc's line is fitted where α is 30,000 to 200,000 per cm, and no gap is given where it ends well below the cells' lowest transitions. The index is at 633 nm, from ε∞ in a finite field, with that spectrum's dispersion.", "check_against_measurements": {"summary": "Against measurements on dense films and bulk glasses of oxides and oxynitrides, this method's mean error, and its root-mean-square error in a change, were: density 1% low and 5% (45 cases); Young's modulus 18% low and 21% (29 cases); index 1% high and 3% (34 cases); dielectric constant κ 3% low and 37% (76 cases); Tauc gap 13% low and 23% (31 cases, and 1 with no value). Over amorphous materials of all sorts, they were 1% high and 2% for 50 bond lengths, and 1% high and 13% for 53 coordination numbers. No formation energy or thermal conductivity was compared.", "properties": {"density": {"bar": "met", "least_change_taken_as_resolved": "12%"}, "Young's modulus": {"bar": "missed, with an error in a change of 21% (23% among films), against a bar of 11% and 64% for predicting no change", "least_change_taken_as_resolved": "26%"}, "refractive index": {"bar": "missed, with an error in a change of 4.1% among films, against a bar of 3.5% and 19% for predicting no change", "least_change_taken_as_resolved": "7%"}, "dielectric constant κ": {"bar": "missed, with an error in a change of 37% (45% among films), against a bar of 15% and 90% for predicting no change", "least_change_taken_as_resolved": "57%"}, "Tauc gap": {"bar": "missed, with an error in a change of 23%, against a bar of 9% and 39% for predicting no change", "least_change_taken_as_resolved": "26%"}, "mean bond length": {"bar": "missed, with an error in a change of 2.7% among films, against a bar of 2% and 22% for predicting no change", "least_change_taken_as_resolved": "4%"}, "mean coordination number": {"bar": "missed, with an error in a change of 13% (15% among films), against a bar of 10% and 69% for predicting no change", "least_change_taken_as_resolved": "17%"}}}, "atoms_in_the_cell": {"Al": 18, "O": 63, "Si": 18}, "density_g_per_cm3": 2.639, "youngs_modulus_gpa": 80.181, "mean_coordination": 4.222, "mean_bond_length_angstrom": 1.716, "formation_energy_ev_per_atom": -3.047, "static_dielectric_constant": 6.258, "refractive_index": 1.563, "tauc_gap_ev": 6.249, "bulk_modulus_gpa": 58.824, "shear_modulus_gpa": 31.498, "electronic_dielectric_constant": 2.414, "hse06_gap_between_levels_at_gamma_ev": 5.564, "failures": [], "structure_from_the_learned_potential": {"cubic_cell_side_angstrom": 10.941, "positions_angstrom": {"Al": [[3.61, 10.602, 9.748], [4.493, 10.923, 6.508], [5.791, 1.707, 9.252], [7.188, 7.29, 7.914], [7.0, 2.323, 1.797], [8.214, 10.8, 3.341], [2.406, 3.673, 6.576], [9.405, 3.95, 2.636], [6.389, 10.645, 0.197], [9.692, 10.934, 0.376], [5.145, 5.908, 10.481], [4.103, 4.114, 2.337], [5.157, 1.281, 3.354], [2.657, 8.64, 7.952], [8.851, 6.059, 6.283], [7.399, 9.108, 5.414], [2.479, 1.986, 9.273], [1.396, 1.228, 6.159]], "O": [[9.321, 0.038, 2.085], [8.437, 10.648, 5.242], [8.162, 10.489, 10.547], [6.802, 0.813, 2.866], [8.883, 2.15, 5.975], [3.854, 5.602, 9.339], [6.6, 3.324, 5.758], [3.686, 10.197, 7.973], [10.818, 0.451, 6.384], [4.086, 3.541, 6.271], [4.535, 10.031, 0.269], [10.647, 4.122, 0.222], [1.919, 9.432, 3.534], [9.962, 1.613, 10.699], [4.688, 8.331, 2.745], [7.553, 9.124, 3.659], [4.158, 4.648, 0.62], [3.367, 8.245, 6.374], [8.878, 8.076, 1.705], [6.768, 5.582, 10.016], [2.359, 9.148, 9.724], [1.895, 0.509, 10.013], [5.45, 7.198, 4.961], [5.062, 1.296, 5.099], [5.331, 1.391, 7.391], [10.884, 3.203, 3.094], [2.77, 8.222, 1.263], [10.3, 6.71, 0.162], [8.738, 4.731, 5.235], [7.843, 5.595, 7.785], [1.746, 5.745, 0.073], [2.239, 3.489, 9.961], [2.652, 3.336, 2.892], [1.487, 2.817, 5.259], [10.453, 6.456, 6.534], [1.797, 5.18, 6.958], [4.45, 5.58, 3.167], [6.276, 10.832, 9.219], [0.092, 5.482, 8.897], [8.536, 0.144, 7.796], [2.05, 2.126, 7.561], [4.108, 1.405, 9.662], [10.555, 9.988, 10.032], [7.917, 7.632, 6.221], [6.412, 1.517, 0.254], [9.574, 5.654, 2.524], [8.443, 3.262, 1.171], [6.73, 6.855, 2.663], [8.733, 3.723, 9.48], [1.308, 7.625, 7.964], [5.05, 7.442, 0.243], [5.502, 7.384, 7.625], [3.847, 0.231, 3.018], [5.376, 2.852, 2.508], [1.372, 1.05, 3.554], [6.339, 3.305, 8.74], [1.039, 9.991, 1.1], [8.092, 3.031, 3.521], [0.407, 7.666, 2.388], [7.807, 8.664, 8.704], [5.705, 9.534, 6.027], [6.62, 9.303, 1.31], [2.753, 0.143, 5.538]], "Si": [[5.292, 2.529, 6.2], [9.457, 3.098, 10.784], [4.358, 8.558, 1.133], [7.394, 4.491, 9.006], [0.23, 5.511, 10.488], [5.242, 6.927, 3.369], [4.914, 7.982, 6.263], [2.934, 4.835, 10.407], [8.081, 3.295, 5.132], [9.23, 0.636, 6.407], [1.356, 2.702, 3.579], [0.713, 6.206, 7.552], [1.52, 8.781, 2.098], [7.395, 8.267, 2.234], [10.036, 6.955, 1.738], [7.818, 10.221, 8.978], [1.14, 10.037, 10.398], [2.521, 10.885, 3.857]]}}, "structure_relaxed_by_dft": {"cubic_cell_side_angstrom": 10.794, "positions_angstrom": {"Al": [[3.557, 10.434, 9.611], [4.418, 10.658, 6.424], [5.729, 1.616, 9.003], [7.225, 7.001, 7.932], [6.79, 2.357, 1.488], [8.104, 0.256, 3.424], [2.413, 3.69, 6.478], [9.247, 4.111, 2.921], [6.274, 10.613, 0.39], [9.533, 0.004, 0.543], [5.071, 5.967, 10.035], [4.006, 4.104, 2.154], [5.066, 1.264, 3.106], [2.444, 8.511, 7.827], [8.657, 5.848, 5.851], [7.354, 9.038, 5.443], [2.433, 1.975, 9.149], [1.438, 1.242, 6.055]], "O": [[9.284, 0.045, 2.237], [8.335, 10.571, 5.447], [7.982, 10.294, 10.618], [6.576, 0.696, 2.284], [8.928, 2.203, 6.355], [3.737, 5.564, 9.001], [6.603, 3.261, 5.764], [3.531, 10.028, 7.85], [0.0, 0.382, 6.418], [4.056, 3.477, 6.031], [4.483, 9.983, 0.293], [10.486, 4.206, 0.238], [1.915, 9.26, 3.579], [9.74, 1.657, 10.781], [4.66, 8.187, 2.876], [7.391, 9.287, 3.69], [4.095, 4.667, 0.453], [3.314, 7.962, 6.413], [8.76, 8.156, 1.766], [6.72, 5.702, 9.466], [2.246, 8.951, 9.602], [1.84, 0.5, 9.869], [5.326, 6.856, 5.065], [5.174, 1.271, 4.832], [5.247, 1.292, 7.178], [10.689, 3.22, 3.069], [2.898, 8.138, 1.297], [10.031, 6.747, 0.097], [8.579, 4.403, 4.678], [7.859, 5.291, 7.403], [1.67, 5.843, 10.658], [2.132, 3.478, 9.828], [2.585, 3.281, 2.734], [1.471, 2.856, 5.177], [10.304, 6.064, 6.094], [1.816, 5.185, 6.932], [4.445, 5.464, 3.07], [6.202, 10.592, 9.071], [10.673, 5.504, 8.658], [8.596, 0.149, 8.011], [2.073, 2.153, 7.44], [4.051, 1.381, 9.469], [10.349, 9.856, 10.034], [7.837, 7.453, 6.071], [6.36, 1.645, 10.757], [9.419, 5.748, 2.533], [8.278, 3.364, 1.45], [6.771, 6.825, 2.888], [8.482, 3.676, 9.548], [0.973, 7.664, 7.629], [5.015, 7.331, 0.196], [5.532, 7.229, 7.677], [3.719, 0.26, 2.837], [5.307, 2.872, 2.337], [1.298, 1.042, 3.584], [6.2, 3.249, 8.477], [1.127, 9.9, 1.158], [8.066, 2.032, 3.854], [0.487, 7.543, 2.289], [7.856, 8.448, 8.627], [5.607, 9.304, 5.997], [6.322, 9.041, 1.337], [2.819, 0.176, 5.439]], "Si": [[5.246, 2.445, 5.997], [9.292, 3.157, 0.053], [4.522, 8.482, 1.2], [7.313, 4.364, 8.697], [0.125, 5.57, 10.243], [5.212, 6.78, 3.456], [4.869, 7.739, 6.323], [2.843, 4.855, 10.139], [8.054, 2.914, 5.194], [9.22, 0.6, 6.597], [1.315, 2.699, 3.514], [0.576, 6.144, 7.29], [1.624, 8.651, 2.095], [7.299, 8.279, 2.38], [9.885, 7.004, 1.69], [7.748, 9.983, 9.019], [1.1, 9.899, 10.315], [2.481, 10.74, 3.788]]}}, "run_times": ["melt and quench on the learned potential PET-MAD-S 1.6, 6 runs (99 atoms): 3,460 to 7,322 s each on 4 vCPUs (AMD EPYC, Intel Xeon).", "r²SCAN+rVV10 relaxation in VASP, 6 runs (99 atoms): 212 to 810 s each on 16 vCPUs (AMD EPYC, Intel Xeon).", "r²SCAN response to a field in VASP, 4 runs (99 atoms): 563 to 975 s each on 16 vCPUs (AMD EPYC, Intel Xeon).", "r²SCAN+rVV10 force constants in VASP, 4 runs (99 atoms): 363 to 552 s each on 16 vCPUs (AMD EPYC, Intel Xeon).", "r²SCAN+rVV10 elastic constants in VASP, 6 runs (99 atoms): 612 to 950 s each on 16 vCPUs (AMD EPYC, Intel Xeon).", "HSE06 levels in VASP, 4 runs (99 atoms): 80 to 132 s each on 16 vCPUs (AMD EPYC, Intel Xeon).", "r²SCAN optical spectrum in VASP, 4 runs (99 atoms): 340 to 632 s each on 16 vCPUs (AMD EPYC, Intel Xeon)."]}